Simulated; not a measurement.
{"material": "amorphous Si₇₉Li₂₁ oxide", "nominal_atomic_percent": {"Li": 7.82, "O": 62.76, "Si": 29.42}, "how_its_cells_were_made": "The learned potential PET-MAD-S 1.6 cooled 6 melts of about 102 atoms (starting temperature 4300 to 4400 K) at 120 K/ps, with its pressure corrected to DFT's, to 45% of their starting temperature, and then to 300 K in a few ps. VASP, in r²SCAN+rVV10 without spin, then relaxed each glass's atoms and volume at 0 K. Springs kept the hot anions from pairing. So fast a quench leaves more disorder than a real glass has, and the composition may really crystallise or unmix.", "cell": "Number 1 of 6. One cell's values scatter about the glass's.", "atoms_in_the_cell": {"Li": 8, "O": 64, "Si": 30}, "structure": {"method": "A learned potential's quench, last relaxed in r²SCAN+rVV10 by our DFT code.", "cubic_cell_side_angstrom": 11.076, "positions_angstrom": {"Li": [[8.96, 3.98, 1.02], [9.72, 3.05, 4.96], [6.84, 2.26, 6.52], [9.31, 9.35, 0.04], [8.4, 4.34, 7.27], [9.85, 10.96, 4.39], [9.43, 7.87, 3.27], [8.89, 6.53, 0.52]], "O": [[3.37, 0.93, 2.01], [8.06, 3.7, 5.47], [5.63, 7.28, 2.11], [10.25, 3.95, 8.21], [3.98, 9.37, 1.94], [2.53, 3.13, 0.8], [5.19, 7.43, 6.98], [4.33, 5.83, 3.88], [6.93, 5.81, 4.03], [0.79, 1.8, 7.58], [0.29, 3.76, 5.87], [2.19, 10.33, 3.57], [5.69, 8.09, 4.55], [8.59, 10.83, 1.01], [9.75, 8.13, 8.58], [9.38, 1.55, 9.84], [0.1, 6.13, 9.37], [5.22, 2.38, 7.83], [6.95, 1.05, 10.1], [1.85, 10.31, 0.74], [2.65, 5.15, 10.24], [4.43, 4.73, 8.38], [1.11, 8.03, 7.73], [1.53, 6.14, 6.08], [5.88, 1.91, 1.28], [4.5, 1.04, 10.12], [0.7, 8.54, 10.29], [1.4, 10.74, 9.04], [10.17, 1.62, 3.91], [8.65, 9.52, 6.69], [3.67, 9.33, 5.66], [6.6, 5.02, 7.65], [0.73, 5.37, 3.85], [9.09, 4.96, 10.54], [8.09, 8.06, 11.03], [10.85, 1.46, 1.27], [7.25, 3.49, 2.92], [3.3, 0.66, 7.67], [8.49, 2.2, 1.04], [1.48, 10.77, 6.2], [7.81, 7.08, 7.06], [8.96, 9.66, 3.39], [6.54, 9.71, 2.22], [3.93, 3.32, 2.96], [2.96, 2.74, 9.2], [6.07, 9.92, 6.53], [7.15, 9.45, 8.92], [7.78, 0.64, 7.67], [10.38, 3.81, 2.38], [10.21, 7.41, 6.08], [2.82, 4.11, 5.16], [7.47, 0.84, 3.12], [9.91, 6.41, 2.2], [6.35, 7.01, 9.31], [1.18, 5.4, 1.34], [5.56, 8.83, 10.99], [5.52, 3.76, 4.95], [0.42, 3.79, 10.48], [10.52, 10.71, 10.76], [1.23, 8.51, 5.06], [1.45, 2.42, 3.07], [7.53, 3.02, 8.38], [1.75, 4.36, 7.85], [5.75, 3.42, 10.17]], "Si": [[7.37, 10.15, 7.49], [7.02, 4.2, 4.38], [2.99, 4.32, 8.9], [0.91, 10.16, 10.5], [5.43, 8.8, 1.52], [1.69, 0.43, 7.64], [9.1, 8.02, 7.1], [4.02, 1.66, 8.69], [5.87, 3.8, 8.54], [1.7, 4.38, 0.22], [7.94, 10.46, 2.48], [11.04, 5.32, 2.42], [7.27, 2.09, 2.11], [0.53, 3.39, 7.46], [4.14, 4.26, 4.24], [6.39, 6.63, 7.76], [9.58, 0.95, 0.35], [6.84, 8.34, 10.11], [2.22, 9.79, 5.1], [2.82, 2.42, 2.21], [1.37, 4.82, 5.2], [5.74, 1.89, 10.75], [7.99, 1.61, 9.02], [5.65, 6.75, 3.64], [10.4, 4.72, 9.7], [5.14, 8.7, 5.95], [0.76, 7.52, 6.23], [10.94, 2.26, 2.68], [0.18, 7.68, 9.04], [2.82, 10.49, 2.04]]}}, "density": {"method": "The volume that VASP's r²SCAN+rVV10 gave after the learned potential's quench.", "known_error": "It was 4% from the measured density (root mean square) in 45 oxide glasses and dense films.", "g_per_cm3": 2.35}, "thermal_conductivity": {"method": "Calculated by the harmonic theory of Allen and Feldman, in r²SCAN+rVV10 without spin, by our plane-wave PAW DFT code. That relaxed the cell's atoms again at its volume, to 0.003 eV/Å, and found its force constants by perturbation theory, at 500 eV and Γ. They were interpolated to 4×4×4 wavevectors, with the long-ranged forces of the Born charges. A mode's diffusivity sums its couplings to the others by the heat flux, and we gave that sum's delta function a Gaussian's standard deviation of 1.5 meV, which is four spacings of the lower half of the modes. The modes have Bose–Einstein statistics, and the structure is frozen at every temperature. Anharmonicity, the long free paths of sound waves, any electrons' heat and a film's interfaces are left out.", "known_error": "It usually reads low, and it failed its check on films. For about 55 bulk oxide glasses at room temperature, it gave a median 0.8 of the measured value, and 0.65 to 1.1 for eight in ten. About a quarter of those were measured as diffusivities, which we multiplied by our own heat capacities. For 19 oxide and nitride films the median was 0.8 too, but that range was 0.5 to 1.6, and it predicted the changes between one laboratory's films no better than assuming none. In–Zn and In–Ga–Zn oxides read 0.45 to 0.75, and no oxide of Hf or Zr could be checked. Other temperatures are nearly unchecked, and the cold values can be much lower still, as Si₃N₄'s was at 100 K.", "at_300_k_w_per_m_k": 0.949, "along_x_y_and_z_at_300_k_w_per_m_k": [0.85, 1.03, 0.969], "by_temperature_w_per_m_k": {"100 K": 0.437, "150 K": 0.633, "200 K": 0.772, "250 K": 0.874, "300 K": 0.949, "400 K": 1.05, "500 K": 1.11, "600 K": 1.16}}, "dielectric_response": {"method": "Perturbation theory in r²SCAN+rVV10 by our DFT code, on a shifted 2×2×2 mesh, with the ions' part from the harmonic modes at Γ. One soft mode can dominate that part in a cell.", "known_error": "These weren't themselves checked against measurements. In 356 oxide cells both constants were a median 2% above those of a method in VASP, whose static constant erred by about 25% against measured oxides. That one was 1.6 to 1.8 times too high for five of nine films with much La or Zr, and only 0.4 to 0.6 of the four highest measured constants, those of Nb₂O₅, SrTa₂O₆, LaLuO₃ and a bismuth borate.", "electronic_dielectric_constant": 2.26, "static_dielectric_constant": 4.93, "mean_born_charges_e": {"Li": 1.05, "O": -1.62, "Si": 3.18}}, "run_times": ["r²SCAN+rVV10 relaxation, perturbation theory with a field and Allen–Feldman sums in our DFT code (102 atoms): 390 s on 16 vCPUs (AMD EPYC)."]}